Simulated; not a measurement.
{"formula": "Hf4BC2", "space_group": "Cmcm", "property": "relaxed structure and formation energy", "method": {"name": "r²SCAN", "program": "dft", "known_error": "On alloys and other crystals with few anions or none in our tests, it missed measured formation enthalpies by 0.05 eV per atom and volumes by 1.5% on average. Its competing phases and elements may have used any of our builds. Put on one zero, their energies agreed within 0.13 meV per atom in nine of ten, but about one magnetic run in fifty ended in another state."}, "notes": ["A learned potential took the relaxation's first steps, and DFT finished it. No distortion of lower symmetry was looked for, except any that an order of spins or orbitals brings, so the crystal may be unstable against one.", "The values with spin–orbit coupling rest on a further run, with no atom moved. All the others leave it out.", "The hull is built from a list of measured and predicted phases of these elements, in the same method. Most of those were relaxed by a learned potential and then loosely by DFT, which in a few left the potential's cell as it was.", "In our tests the cohesive energies of 22 transition metals missed by 0.4 eV per atom on average, and a compound carries its elements' errors in proportion.", "The states at the Fermi level are averaged over about 0.1 eV.", "A label such as Hf1 counts that element's sites, in the structure's order.", "Our list of phases has no other structure of this formula, so none was compared."], "values": {"formation_energy_eV_per_atom": -0.808, "energy_above_hull_meV_per_atom": 85, "cohesive_energy_eV_per_atom": 7.5, "band_gap_eV": 0.0, "states_at_fermi_level_per_eV_per_atom": 0.42, "unenhanced_sommerfeld_coefficient_mJ_per_K2_per_mol_of_atoms": 0.98, "density_g_per_cm3": 12.45, "volume_Å3_per_atom": 14.27, "magnetic_order": "none", "formation_energy_with_spin_orbit_eV_per_atom": -0.81, "band_gap_with_spin_orbit_eV": 0.0, "states_at_fermi_level_with_spin_orbit_per_eV_per_atom": 0.42, "dimensions_of_bonding": 3, "is_polar": false, "nearest_neighbours_Å": {"Hf–C": 2.23, "Hf–B": 2.4}, "neighbours": {"Hf1": "4 C at 2.32 Å, 2 B at 3.03 Å and 12 Hf at 3.20 to 3.30 Å [HfC₄B₂ octahedron, uneven bonds]", "Hf2": "2 C at 2.29 Å, 2 B at 2.40 Å and 12 Hf at 3.24 to 3.40 Å", "Hf3": "3 C (1 at 2.23 and 2 at 2.28 Å), 2 B at 2.59 Å and 11 Hf at 2.98 to 3.40 Å", "B": "8 Hf (2 at 2.40, 4 at 2.59 and 2 at 3.03 Å)", "C": "6 Hf at 2.23 to 2.32 Å"}, "lowest_mixture_of_other_formulas": [{"formula": "Hf3C2", "space_group": "Fddd", "share_of_atoms": 0.714, "formation_energy_eV_per_atom": -0.929, "structure_is_from": "Alexandria"}, {"formula": "HfB2", "space_group": "P6/mmm", "share_of_atoms": 0.214, "formation_energy_eV_per_atom": -1.07, "structure_is_from": "the Materials Project"}, {"formula": "Hf", "share_of_atoms": 0.071}], "energy_above_that_mixture_meV_per_atom": 85}, "structure": {"cell": {"a": 3.304, "b": 10.834, "c": 11.161}, "sites": [["Hf", "4a", 0, 0, 0], ["Hf", "4c", 0, 0.4481, 0.25], ["Hf", "8f", 0, 0.2698, 0.6167], ["B", "4c", 0, 0.1082, 0.25], ["C", "8f", 0, 0.3632, 0.0619]], "relaxed_in": "r²SCAN", "before_relaxation": {"source": "a calculated one from the Alexandria database", "space_group": "Cmcm", "cell": {"a": 3.303, "b": 10.88, "c": 11.202}, "sites": [["Hf", "4a", 0, 0, 0], ["Hf", "4c", 0, 0.4479, 0.25], ["Hf", "8f", 0, 0.2699, 0.6163], ["B", "4c", 0, 0.1086, 0.25], ["C", "8f", 0, 0.3633, 0.0623]]}}, "notes_on_the_results": {"notes": ["Through its 4 C, Hf1 shares edges with 4 Hf, and corners with 12 Hf (Hf–C–Hf 91 to 178°). Through its 2 C, Hf2 shares corners with 10 Hf (Hf–C–Hf 90 to 177°). Through its 3 C, Hf3 shares edges with 3 Hf, and corners with 9 Hf (Hf–C–Hf 90 to 178°). That count leaves out B.", "The formation energy is relative to hcp Hf, α-rhombohedral B and graphite.", "No lower state came from starting with parallel spins."]}, "run_times": {"relaxation_and_ground_state": ["The learned potential PET-MAD, first guess at the structure, which DFT may not use (14 atoms): 14 s on 4 vCPUs (Intel Xeon).", "r²SCAN single point, 2 runs (14 atoms): 27 s (192 k-points, light settings) and 47 s (48 k-points, spin-polarised) on 4 vCPUs (Intel Xeon).", "r²SCAN single point, 3 runs (14 atoms): from 10 s (450 k-points) to 17 s (192 k-points, spin-polarised, light settings) on 16 vCPUs (Intel Xeon), summing to 43 s.", "r²SCAN relaxation, 2 runs (14 atoms): 24 s (192 k-points, 6 steps) and 31 s (450 k-points, 4 steps) on 16 vCPUs (Intel Xeon).", "r²SCAN single point with band energies (14 atoms, 240 k-points, bands at 223 k-points): 26 s on 16 vCPUs (Intel Xeon).", "r²SCAN single point with density of states (14 atoms, 96 k-points, 768-point k-mesh for the density of states): 19 s on 16 vCPUs (Intel Xeon).", "r²SCAN+SOC single point with density of states (14 atoms, 96 k-points, 768-point k-mesh for the density of states): 64 s on 16 vCPUs (Intel Xeon).", "Together these used 61 vCPU-minutes."]}}